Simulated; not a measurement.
{"formula": "K3CeCu2Cl9", "space_group": "C2/m", "property": "a calculation that gave no result", "of": {"calculation": "a calculation of field gradients", "settings": {"element": "Cu", "spin_orbit": false}}, "method": {"name": "a calculation of field gradients, for the crystal as relaxed in r²SCAN+rVV10", "program": "dft"}, "notes": ["The remaining notes are on the crystal's structure and ground state.", "r²SCAN leaves the 4f electron of trivalent Ce at the Fermi level, which can make an insulator a metal. A partly filled 4f shell has several states in r²SCAN, and a calculation can end in one that is up to 0.1 eV per atom above the lowest. r²SCAN binds monovalent Cu in halides too weakly against divalent Cu and the metal, by 0.3 to 0.5 eV for each Cu atom in our tests against measurement. So it makes the real CuCl, CuBr and CuI unstable, and halides with less Cu too stable.", "Without a U, r²SCAN+rVV10 can turn an insulating oxide or halide with moments into a metal.", "r²SCAN+rVV10 can give a metal moments that are too large, or that the real one lacks, and can choose the wrong order."], "structure": {"cell": {"a": 12.62, "b": 6.922, "c": 8.951, "beta": 92.74}, "sites": [["K", "2a", 0, 0, 0], ["K", "4i", 0.3298, 0, 0.7207], ["Ce", "2c", 0, 0, 0.5], ["Cu", "4i", 0.3347, 0, 0.1407], ["Cl", "2b", 0, 0.5, 0], ["Cl", "4e", 0.25, 0.25, 0], ["Cl", "4i", 0.1483, 0, 0.2976], ["Cl", "8j", 0.1074, 0.2644, 0.6675]], "relaxed_in": "r²SCAN+rVV10", "starting_structure": "a calculated one from the Alexandria database"}, "ground_state": {"method": "r²SCAN+rVV10", "program": "dft", "energy_above_hull_meV_per_atom": 66, "magnetic_order": "ferromagnetic"}, "notes_on_the_results": {"notes": ["The electrons settled in another state when they were calculated again.", "The remaining notes are on the crystal's structure and ground state.", "The crystal's relaxation began in space group P-3m1 with 15 atoms in the primitive cell, and didn't keep that symmetry.", "The ground state's Fermi level lies about 0.4 eV below a gap of about 0.6 eV, with 1 hole between them for every 15 atoms."]}, "run_times": {"this_calculation": ["r²SCAN+rVV10 single point with electric field gradients (30 atoms, 135 k-points, spin-polarised): 16 min on 32 vCPUs (Intel Xeon).", "r²SCAN+rVV10 single point with electric field gradients, 3 runs (30 atoms, 72 k-points, spin-polarised): 5.2 to 27 min each on 16 vCPUs, summing to 39 min.", "Together these used 19 vCPU-hours."]}}